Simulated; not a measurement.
{"formula": "ScCu2Zn2", "space_group": "P2_1/m", "property": "plasma frequency and Fermi velocity", "method": {"name": "r²SCAN", "program": "The DFT code and BoltzTraP2 26.3.1", "known_error": "In our tests on 28 metals, its plasma frequencies missed the measured ones by 13% in the median and were mostly too high, most of all in the magnets Fe and FeSn, at 1.7 and 2.6 times the measured."}, "notes": ["BoltzTraP2 interpolated the bands from 16745 irreducible k-points. The sums over the Fermi surface are at 300 K, without spin–orbit coupling. The plasma frequency is Drude's, unscreened. All electrons are taken to have one mean free path λ, which isn't calculated. Correlations that make electrons heavier are left out."], "caution": "The crystal's structure or ground state is in some doubt; see the notes after the results.", "values": {"plasma_frequency_eV": 4.1, "rms_fermi_velocity_1e5_m_per_s": 5.24, "resistivity_times_mean_free_path_1e-16_ohm_m2": 16.3, "lowest_plasma_frequency_eV": 3.32, "highest_plasma_frequency_eV": 4.61, "resistivity_times_mean_free_path_along_best_axis_1e-16_ohm_m2": 13.2, "resistivity_times_mean_free_path_along_worst_axis_1e-16_ohm_m2": 24.4}, "structure": {"cell": {"a": 4.673, "b": 4.258, "c": 7.904, "beta": 103.45}, "sites": [["Sc", "2e", 0.1932, 0.25, 0.2637], ["Cu", "2e", 0.0905, 0.25, 0.9142], ["Cu", "2e", 0.681, 0.25, 0.5279], ["Zn", "2e", 0.2302, 0.25, 0.637], ["Zn", "2e", 0.6189, 0.25, 0.9702]], "relaxed_in": "r²SCAN", "starting_structure": "a calculated one from the Alexandria database"}, "ground_state": {"method": "r²SCAN", "program": "dft", "energy_above_hull_meV_per_atom": 78, "magnetic_order": "none"}, "notes_on_the_results": {"notes": ["The plasma frequency is 4.61 eV at 15° from a, 4.27 along b and 3.32 at 15° from the normal to the ab plane, with a root mean square of 4.10. On their own k-mesh, these sums have 0.36 states per eV and atom at the Fermi level.", "The resistivity times λ is 13.2 × 10⁻¹⁶ Ω m² at 14° from a, 14.8 along b and 24.4 at 14° from the normal to the ab plane, with a harmonic mean of 16.3.", "The remaining notes are on the crystal's structure and ground state.", "Started from a learned potential's guess instead, DFT relaxes the crystal into another form, with space group P2_1/m and 14.72 Å³ per atom, which is 16 meV per atom lower, and which the energy above the hull doesn't count."]}, "run_times": {"this_property": ["r²SCAN single point with band energies, 31 runs (10 atoms, 280 k-points): from 9 s (bands at 144 k-points) to 66 s (bands at 1,289 k-points) on 16 vCPUs, summing to 16 min.", "BoltzTraP2, band interpolation and Boltzmann transport, 4 runs (10 atoms, 7 bands): from 5 s (144 irreducible k-points) to 46 s (2,820 irreducible k-points) on 4 vCPUs (AMD EPYC), summing to 64 s.", "BoltzTraP2, band interpolation and Boltzmann transport, 2 runs (10 atoms, 7 bands): 2.7 min (7,917 irreducible k-points) and 16 min (16,745 irreducible k-points) on 32 vCPUs (AMD EPYC).", "Together these used 15 vCPU-hours."]}}